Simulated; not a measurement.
{"formula": "TiNiIrGa", "space_group": "I-4m2", "property": "plasma frequency and Fermi velocity", "method": {"name": "r²SCAN", "program": "The DFT code and BoltzTraP2 26.3.1", "known_error": "In our tests on 28 metals, its plasma frequencies missed the measured ones by 13% in the median and were mostly too high, most of all in the magnets Fe and FeSn, at 1.7 and 2.6 times the measured."}, "notes": ["BoltzTraP2 interpolated the bands from 851 irreducible k-points. The sums over the Fermi surface are at 300 K, without spin–orbit coupling. The plasma frequency is Drude's, unscreened. All electrons are taken to have one mean free path λ, which isn't calculated. Correlations that make electrons heavier are left out."], "values": {"plasma_frequency_eV": 1.88, "rms_fermi_velocity_1e5_m_per_s": 3.27, "resistivity_times_mean_free_path_1e-16_ohm_m2": 50.0, "lowest_plasma_frequency_eV": 1.57, "highest_plasma_frequency_eV": 2.39, "resistivity_times_mean_free_path_along_best_axis_1e-16_ohm_m2": 31.4, "resistivity_times_mean_free_path_along_worst_axis_1e-16_ohm_m2": 71.2}, "structure": {"cell": {"a": 3.888, "c": 7.114}, "sites": [["Ti", "2a", 0, 0, 0], ["Ni", "2c", 0, 0.5, 0.25], ["Ir", "2d", 0, 0.5, 0.75], ["Ga", "2b", 0, 0, 0.5]], "relaxed_in": "r²SCAN", "starting_structure": "a calculated one from the Alexandria database"}, "ground_state": {"method": "r²SCAN", "program": "dft", "energy_above_hull_meV_per_atom": 0, "magnetic_order": "none"}, "notes_on_the_results": {"notes": ["The plasma frequency is 1.57 eV in the ab plane and 2.39 along c, with a root mean square of 1.88. On their own k-mesh, these sums have 0.17 states per eV and atom at the Fermi level.", "The resistivity times λ is 71.2 × 10⁻¹⁶ Ω m² in the ab plane and 31.4 along c, with a harmonic mean of 50.0."]}, "run_times": {"this_property": ["r²SCAN single point with band energies, 5 runs (4 atoms, 800 k-points): from 11 s (bands at 163 k-points) to 41 s (bands at 851 k-points) on 4 vCPUs (AMD EPYC), summing to 1.8 min.", "BoltzTraP2, band interpolation and Boltzmann transport, 3 runs (4 atoms, 5 bands): from 5 s (163 irreducible k-points) to 9 s (851 irreducible k-points) on 4 vCPUs (AMD EPYC), summing to 19 s.", "Together these used 8.5 vCPU-minutes."]}}